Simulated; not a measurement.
{"formula": "Ba2MoO3F4", "space_group": "Cc", "property": "orbital make-up of the electronic states", "method": {"name": "r²SCAN, with Löwdin's projections of the states", "program": "our DFT code", "known_error": "In our tests on 61 crystals, our DFT code and VASP agreed within 0.05 eV on a centre and 1 point on a share nine times in ten, but another choice of orbitals often changes a share by 10 to 60% of itself, and typically moves a centre by 0.1 eV, or by 0.3 for an early metal's d and 0.7 for a metal's p."}, "notes": ["Our DFT code projects the states on free atoms' orbitals, made orthogonal by Löwdin's method, and our own script averages over energy, so counts and shares are approximate.", "A shell's centre is the mean energy of the middle 80% of its filled states, over all its element's atoms, and its marks are the means around their 10% and 90% points. Its count includes its share of the bonds, so a formally empty shell has one too.", "What a shell has below the lowest energy that is counted, as in the 2s bands of N, O and F, is left out, so its count can be short.", "Energies are from the valence-band top, and states are counted down to −12 eV, or −17 for Ba 5p. A shell may have gaps between its marks, so its centre is a mean and needn't be a level. Weight in a distant band can pull a mark far out, and the centre too.", "The shares of the highest filled and the lowest empty state are means over any states that are degenerate with them. Those within 0.3 eV can differ, since a flatter band nearby can outweigh that state.", "The rest of the states lies in shells that aren't named, such as most elements' outer s, or in no orbital, as between the atoms. Most metals' empty p shells aren't projected on, so their neighbours' counts and shares take in part of that weight.", "The empty d shell of Ba is projected on for the shares, and not for the counts.", "The d shell of Ba is wide enough to take in part of the neighbours' states, so its weight in the filled states can be too high.", "These states are calculated without spin–orbit coupling, which would split Ba 5p.", "The remaining notes are on the crystal's structure and ground state.", "In a wide-gap oxide of Ti, V, Nb, Ta, Mo or W, the gap in r²SCAN is typically 0 to 15% below the measured edge of absorption, by our tests."], "structure": {"cell": {"a": 11.421, "b": 9.428, "c": 7.198, "beta": 126.12}, "sites": [["Ba", "4a", 0, 0.1163, 0], ["Ba", "4a", 0.2072, 0.3214, 0.6803], ["Mo", "4a", 0.3839, 0.0343, 0.5581], ["O", "4a", 0.0587, 0.4085, 0.1787], ["O", "4a", 0.2834, 0.1823, 0.394], ["O", "4a", 0.3688, 0.061, 0.795], ["F", "4a", 0.0011, 0.1519, 0.3771], ["F", "4a", 0.1858, 0.0817, 0.8896], ["F", "4a", 0.3176, 0.464, 0.059], ["F", "4a", 0.4613, 0.1675, 0.1899]], "relaxed_in": "r²SCAN", "starting_structure": "a calculated one from the Materials Project"}, "values": {"filled_shells": {"Ba 5p": {"electrons_per_atom": 5.9, "centre_eV": -8.98, "lower_mark_eV": -9.2, "upper_mark_eV": -7.9}, "Mo 4d": {"electrons_per_atom": 3.3, "centre_eV": -3.61, "lower_mark_eV": -4.8, "upper_mark_eV": -2.0}, "O 2p": {"electrons_per_atom": 4.8, "centre_eV": -1.76, "lower_mark_eV": -4.2, "upper_mark_eV": -0.2}, "F 2p": {"electrons_per_atom": 5.8, "centre_eV": -1.42, "lower_mark_eV": -3.4, "upper_mark_eV": -0.5}}, "shares_within_0.3_eV_of_the_valence_band_top_percent": {"O 2p": 61, "F 2p": 36, "Ba 5d": 1, "the rest": 2}, "shares_within_0.3_eV_of_the_conduction_band_bottom_percent": {"Mo 4d": 63, "O 2p": 28, "F 2p": 4, "Ba 5d": 2, "the rest": 3}, "shares_of_the_highest_filled_state_percent": {"O 2p": 89, "F 2p": 9, "Ba 5d": 1, "the rest": 1}, "shares_of_the_lowest_empty_state_percent": {"Mo 4d": 66, "O 2p": 24, "F 2p": 5, "Ba 5d": 1, "the rest": 4}}, "ground_state": {"method": "r²SCAN", "program": "our DFT code", "energy_above_hull_meV_per_atom": 0, "magnetic_order": "none"}, "notes_on_the_results": {"notes": ["The highest energy at which Ba 5p holds most of the states is −8.65 eV, and the next band begins 3.05 eV above that."]}, "run_times": {"this_property": ["Our DFT code, r²SCAN single point with density of states, 2 runs (20 atoms, 80 k-points, 810-point k-mesh for the density of states): 94 s to 2.0 min each on 16 vCPUs (AMD EPYC).", "Of these, the runs added for the analysis of the shells (methods run: r²SCAN) used 25 vCPU-minutes.", "Of these, the runs added for the analysis of the band edges (methods run: r²SCAN) used 33 vCPU-minutes.", "A calculation may also rest on runs that weren't added for it."]}}